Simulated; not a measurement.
{"formula": "CaF2", "space_group": "Fm-3m", "property": "a dopant's or impurity's charge states, levels and formation energy", "of": {"defect": "interstitial Li"}, "series": ["Guests between the atoms in CaF2 (Fm-3m)", "Li between the atoms in different crystals"], "results": {"r²SCAN": {"method": {"name": "r²SCAN supercell at one k-point, searched from several starting structures in PBEsol, corrected for its size, and set against HSE06's band edges, with the energies of the states that are stable or nearly so from a larger supercell of 117 atoms", "program": "VASP 6.6.1 for the supercells and the alignment of the band edges, and our DFT code for the host's permittivities, gap in HSE06 and competing phases, with our own scripts for the search, the relaxations and the size correction", "known_error": "As it's run here, against 10 measured levels of interstitials (all in Si or Ge), this method was 0.08 eV off on average, or 7% of the gap (18% at worst), where guessing mid-gap is 27% off. Any that it didn't find in the gap (2) count as at its edge. That passed our mark. The tests of the method as it's run here weren't blind: the calculation, and our rules for which values count, were refined after results on those cases had been seen, though nothing was fitted to them. Formation energies were checked only for 8 interstitial 3d metals in Si, and were 0.43 eV (16%) from measured ones on average, and mostly too low.", "formation_energies": "They are VASP's, all lowered by 0.02 eV, which is our DFT code's difference from it on single points at a charge of +1, each with its own elements. That is because VASP's PAW files here are lighter."}, "values": {"host_band_gap_in_HSE06_eV": 9.44, "stable_charges": null, "transition_levels": [{"charges": "+1/0", "above_valence_band_eV": null, "below_conduction_band_eV": null}], "formation_energy_with_fermi_level_at_valence_band_top_eV": {"+1": -6.03, "0": null}, "formation_energy_with_fermi_level_in_mid_gap_eV": -1.31, "growth_for_these_energies": {"favours_the_defect": "most", "chemical_potentials_from_elements_at_0_K_eV": {"Li": 0.0}, "in_equilibrium_with": ["elemental Li"]}}, "bader_charges": {"method": "Bader's partition of r²SCAN's density in our DFT code, on VASP's structures and spins, in units of e. They are usually much smaller than formal charges.", "doubt": "For this defect, or for many in silicon, our DFT code warned of the partition, or left some electrons in basins without a nucleus. So all these charges may be far off.", "by_the_cell's_charge": {"+1": {"guest": 0.92, "nearest_neighbours": [{"element": "F", "count": 8, "mean_charge": -0.86, "in_the_perfect_crystal": -0.85}]}, "−1": {"guest": 0.85, "nearest_neighbours": [{"element": "F", "count": 3, "mean_charge": -0.88, "in_the_perfect_crystal": -0.85}]}}}, "second_code": {"method": "Our DFT code repeated the stable states in r²SCAN as single points on VASP's structures and spins, with its own PAW files and its own energies of the elements. It then searched each for a lower electronic state, with the spin free and the atoms held. The structures, the band edges, any change in a larger supercell and any hydrogen-like estimate are taken from the first calculation, so those aren't checked.", "formation_energy_from_the_elements_in_mid_gap": {"VASP_eV": -1.29, "dft_eV": -1.31, "difference_as_percent": -1.8}, "search_by_charge": {"+1": "It found no state more than 0.05 eV lower.", "−1": "It found no state more than 0.05 eV lower."}}}, "HSE06": {"method": {"name": "HSE06 supercell at one k-point, with the atoms relaxed from where r²SCAN left them after a search in PBEsol, and corrected for its size, with r²SCAN's changes of energy in a larger supercell of 117 atoms", "program": "Our DFT code, after the semilocal runs in VASP 6.6.1, with our own scripts for the search, the relaxations and the size correction", "known_error": "As it's run here, against 9 measured levels of interstitials (all in Si or Ge), this method was 0.13 eV off on average, or 12% of the gap (28% at worst), where guessing mid-gap is 26% off. Any that it didn't find in the gap (2) count as at its edge. That missed our pass mark, since it lacked over a fifth of the levels. It gave no value for 1 more. The tests of the method as it's run here weren't blind: the calculation, and our rules for which values count, were refined after results on those cases had been seen, though nothing was fitted to them."}, "values": {"host_band_gap_eV": 9.44, "stable_charges": null, "transition_levels": null}}, "DD-RSH-CAM": {"method": {"name": "DD-RSH-CAM supercell at one k-point, with the atoms relaxed from where r²SCAN left them after a search in PBEsol, and corrected for its size, with r²SCAN's changes of energy in a larger supercell of 117 atoms", "program": "Our DFT code, after the semilocal runs in VASP 6.6.1, with our own scripts for the search, the relaxations and the size correction", "known_error": "As it's run here, against 9 measured levels of interstitials (all in Si or Ge), this method was 0.23 eV off on average, or 20% of the gap (54% at worst), and mostly too high, where guessing mid-gap is 26% off. Any that it didn't find in the gap (2) count as at its edge. That missed our pass mark, since it lacked over a fifth of the levels. It gave no value for 1 more. The tests of the method as it's run here weren't blind: the calculation, and our rules for which values count, were refined after results on those cases had been seen, though nothing was fitted to them."}, "values": {"host_band_gap_eV": 13.34, "stable_charges": null, "transition_levels": null}}}, "formation_energy_from_the_elements_in_mid_gap": {"about": "The guest comes from its element at 0 K, and any atom that it replaces returns to its own, so no compound limits their chemical potentials. The Fermi level is in the middle of HSE06's gap, and each method has its own lowest charge there. The elements have r²SCAN's structures and magnetic orders in each method, but for weak moments and moves worth under 0.05 eV, and any change that r²SCAN found in a larger supercell is added in each. Unless it's noted otherwise, the r²SCAN and rev-vdW-DF2 values are VASP's, shifted by our DFT code's difference from it on single points in r²SCAN. The HSE06 value comes from the same code and supercells as its levels, with no dispersion forces. The rev-vdW-DF2 value comes from single points in VASP on r²SCAN's structures and spins, at each charge within 0.5 eV of the lowest in r²SCAN. HSE06's and rev-vdW-DF2's formation energies haven't been checked against measurements.", "r²SCAN": {"program": "VASP, shifted towards our DFT code", "charge": 1, "energy_eV": -1.31}, "HSE06": {"no_value": "It isn't settled in this method."}, "rev-vdW-DF2": {"program": "VASP, shifted towards our DFT code", "charge": 1, "energy_eV": -1.24}, "agreement": {"on_the_sign": "they agree", "spread_eV": 0.07, "spread_as_percent_of_the_mean_size": 5}}, "explaining_quantities": {"about": "These are for the first supercell, and the charges that came out stable, except those whose energy is only an estimate. Each functional relaxes from the last one's structure, and stops once it's predicted to gain under 8 meV more (16 in r²SCAN, after its first step), so distances may be a few hundredths of an Å off its own minimum, or still the last one's. One k-point can split bonds that should be equal, by as much as 6% for a soft centre in a narrow gap, and so a splitting of that size doesn't show a real distortion. A guest's move off its site may be false too. Orbitals are Kohn–Sham ones at the supercell's one k-point, which misses the band edges, and count from that functional's own valence-band top with no correction for the cell's charge, so they aren't transition levels. The nearest atoms needn't all be bonded.", "host_band_edges_on_r²SCAN's_structure_with_the_mean_potentials_aligned": {"r²SCAN": {"valence_band_top_eV": 0.0, "conduction_band_bottom_eV": 8.04}, "HSE06": {"valence_band_top_eV": -1.04, "conduction_band_bottom_eV": 8.41}}, "host_static_permittivity_in_r²SCAN_principal_values": [7.2, 7.2, 7.2], "r²SCAN": {"moments_and_shares": "within VASP's atomic spheres", "by_charge": {"+1": {"is_settled": false, "nearest_atoms_Å": {"F": [2.19, 2.2, 2.2, 2.23, 2.28, 2.29, 2.3, 2.3]}, "largest_move_of_a_host_atom_Å": 0.13, "the_cell's_moment_μB": 0, "highest_filled_orbital": {"eV": -0.15, "percent_on_the_guest": 0}, "lowest_empty_orbital": {"eV": 8.49, "percent_on_the_guest": 2}}, "-1": {"is_settled": false, "nearest_atoms_Å": {"F": [1.86, 1.87], "Ca": [2.31]}, "largest_move_of_a_host_atom_Å": 2.23, "the_cell's_moment_μB": 0, "highest_filled_orbital": {"eV": 6.55, "percent_on_the_guest": 17}, "lowest_empty_orbital": {"eV": 8.5, "percent_on_the_guest": 4}}}}, "HSE06": {"moments_and_shares": "Hirshfeld's and Voronoi's, in our DFT code", "by_charge": {"+1": {"is_settled": false, "nearest_atoms_Å": {"F": [2.19, 2.2, 2.2, 2.22, 2.27, 2.28, 2.29, 2.29]}, "largest_move_of_a_host_atom_Å": 0.13, "the_cell's_moment_μB": 0, "highest_filled_orbital": {"eV": -0.11, "percent_on_the_guest": 0}, "lowest_empty_orbital": {"eV": 9.95, "percent_on_the_guest": 1}}, "-1": {"is_settled": false, "nearest_atoms_Å": {"F": [1.84, 1.86], "Ca": [2.31]}, "largest_move_of_a_host_atom_Å": 2.22, "the_cell's_moment_μB": 0, "highest_filled_orbital": {"eV": 7.37, "percent_on_the_guest": 24}, "lowest_empty_orbital": {"eV": 9.95, "percent_on_the_guest": 7}}}}, "DD-RSH-CAM": {"moments_and_shares": "Hirshfeld's and Voronoi's, in our DFT code", "by_charge": {"+1": {"is_settled": false, "nearest_atoms_Å": {"F": [2.17, 2.18, 2.19, 2.21, 2.26, 2.27, 2.28, 2.28]}, "largest_move_of_a_host_atom_Å": 0.14, "the_cell's_moment_μB": 0, "highest_filled_orbital": {"eV": -0.11, "percent_on_the_guest": 0}, "lowest_empty_orbital": {"eV": 13.88, "percent_on_the_guest": 1}}, "-1": {"is_settled": false, "nearest_atoms_Å": {"F": [1.82, 1.83], "Ca": [2.31]}, "largest_move_of_a_host_atom_Å": 2.23, "the_cell's_moment_μB": 0, "highest_filled_orbital": {"eV": 9.22, "percent_on_the_guest": 24}, "lowest_empty_orbital": {"eV": 13.87, "percent_on_the_guest": 6}}}}}, "structure": {"host": {"relaxed_in": "r²SCAN", "relaxed_by": "our DFT code", "cell": {"a": 5.438}, "sites": [["Ca", "4a", 0, 0, 0], ["F", "8c", 0.25, 0.25, 0.25]], "starting_structure": "a measured one from the Crystallography Open Database"}, "defect_in_r²SCAN": {"supercell_vectors_Å": [[-2.719, 5.438, 8.157], [8.157, 5.438, 2.719], [-8.157, 5.438, -2.719]], "the_16_nearest_atoms_from_the_guest_by_charge_Å": {"+1, not settled": [["F", 1.27, 1.23, 1.29], ["F", -1.29, 1.23, -1.29], ["F", 1.29, 1.23, -1.29], ["F", -1.31, 1.25, 1.3], ["F", 1.3, -1.36, -1.29], ["F", -1.31, -1.35, 1.3], ["F", 1.3, -1.37, 1.31], ["F", -1.31, -1.36, -1.31], ["Ca", 0.0, 2.79, 0.0], ["Ca", 2.82, -0.07, 0.01], ["Ca", 0.0, -0.07, -2.83], ["Ca", -0.01, -0.06, 2.83], ["Ca", -2.84, -0.06, 0.0], ["Ca", -0.01, -2.88, 0.0], ["F", 1.37, 4.02, 1.37], ["F", 1.36, 4.03, -1.37]], "-1, not settled": [["F", -1.06, 1.03, -0.88], ["F", -0.3, -1.81, -0.28], ["F", 1.82, 0.29, -0.28], ["Ca", 1.17, -1.18, 1.61], ["Ca", 0.85, 1.94, -1.71], ["Ca", -1.94, -0.91, -1.74], ["Ca", -1.87, 1.86, 1.12], ["F", -0.4, 0.42, -3.14], ["F", 2.33, -2.34, -0.12], ["F", -3.32, 0.35, -0.22], ["F", -0.41, 3.37, -0.26], ["F", 2.54, 0.41, 2.42], ["F", -0.43, -2.53, 2.43], ["F", 2.28, 0.44, -2.91], ["F", -0.5, -2.29, -2.94], ["F", 2.28, 3.12, -0.3]]}}}, "notes": {"on all the methods": ["Charges from +1 to −1 were calculated, in a supercell of 60 atoms whose images lie 10.2 Å apart. There, at one mean-value k-point, away from Γ, VASP relaxed 35 defect structures with PBEsol, and then, with r²SCAN, the best at each charge that the defect held. A relaxation stops, often at its first step in the second functional, once it is predicted to gain under 4 meV more in the first or 8 meV in the second (16 after its first step), and that gain is counted. One that runs out of steps may have up to 50 meV left. The size correction (after Kumagai and Oba) uses a static permittivity of 7.2. Of the structures in PBEsol, 28 began from random places, at charges of +1, 0 and −1. Where PBEsol left other forms near the best there, the lowest few were relaxed in r²SCAN too. That stage found no clearly lower state that is counted. Since the first supercell's size can decide between close structures, three more of them, at a charge of −1, were relaxed in r²SCAN in a larger one too. So was one that came of relaxing a winner's structure at a nearby charge in the first supercell, at a charge of 0. For the charge −1 such a structure lies 0.21 eV (2% of HSE06's gap) below the earlier choice there, and about level with it in the first supercell. It takes that one's place in both cells. Of those, one gave no usable comparison. A structure that was replaced didn't go on to the hybrids, in which it could be the lower.", "At a charge of −1 the defect has more electrons than its kind usually holds. The extra electrons may be trapped on the host's atoms beside it, and no run shows whether they would be lower if trapped far away.", "Only its likeliest places and some random ones were calculated, so a lower one may have been missed.", "A guest that takes a host atom's site, and leaves that atom between the others, can count as this defect too, but the search often misses such forms. The values aren't compared with those of the two as separate defects, which may cost less.", "At a charge of −1 it has pushed one F so far that it may have taken that atom's site, and left that atom as the interstitial. The two may then cost less apart.", "Only the nearest neighbours are listed, so longer bonds may be left out.", "Every value leaves out spin–orbit coupling, which in r²SCAN hardly changes the host's gap.", "The host was relaxed with its symmetry kept. On a coarser k-mesh that both codes took, VASP's gap with the supercell's PAW files differs from our DFT code's in HSE06 by −0.006 eV (−0.1%), and in DD-RSH-CAM by −0.030 eV (−0.2%).", "DD-RSH-CAM's share of exact exchange comes from the electronic permittivity in r²SCAN, and wasn't made self-consistent. Fitted to the screening in the random-phase approximation on r²SCAN's bands, its inverse range is 1.51 Å⁻¹.", "The search can still miss a lower structure. In 91 settled defects of a random sample, twelve further random starting structures at each charge that they held lowered the least energy at some Fermi level by over 0.1 eV in 11, in r²SCAN's first supercell. The median of those falls was 0.4 eV (17% of the gap), and the largest 1.9 eV. Counting unstable charges too, 27 of 424 states fell by over 0.1 eV. This record's values include no such further random structures.", "To scale any error here, 0.1 eV is 1.1% of this crystal's gap in HSE06. The tests and other runs of ours that the methods' notes cite mostly used earlier builds of the programs."], "on r²SCAN": ["Aligned by the mean electrostatic potential, HSE06's valence-band top lies 1.04 eV below r²SCAN's, and its conduction-band bottom 0.37 eV above r²SCAN's, whose gap is 8.04 eV with the supercell's settings. Unless it is said below, a deep level stays put while those edges move, so its depth changes by that edge's shift.", "With r²SCAN, VASP also relaxed the states that are stable or nearly so in a larger supercell, of 117 atoms whose images lie 12.8 Å apart, and corrected them likewise. That changed their energies by −0.05 eV at +1 and +0.06 eV at −1. The results include those changes, while the structures are the first cell's. Any other charge takes the change of the nearest one that was repeated, or of that one's earlier structure where the larger cell chose another. Counting from the valence-band top, and with the structures that the larger cell chose, the first cell alone gave (+1/−1) unsettled at 9.12 eV.", "The level (+1/0) isn't settled: at a charge of 0, the search for a trapped electron found, as its lowest, one that has at most a quarter of its orbital on any one atom, and whose depth this method can't give. Such a carrier can still be a small polaron that one atom shares with its neighbours. By r²SCAN or r²SCAN+rVV10, with the self-interaction taken out, most that we examined had over two thirds of their orbital on seven atoms.", "At a charge of +1, it has 8 F at 2.19 to 2.30 Å.", "These further numbers aren't settled. A state at a charge of 0 isn't counted, since a carrier might trap itself more deeply. If it is counted, then by r²SCAN's own states, at +1, 0 and −1, (+1/0) lies 0.40 eV below the conduction-band bottom, and (0/−1) lies 0.14 eV below the conduction-band bottom. At a charge of 0 the search for a trapped electron found one that is bound by 1.25 eV, but only 20% of it lies on its leading atom.", "A charge more negative than 0 would be unusual for this defect, and isn't counted. Whether a charge more negative than 0 is stable isn't known, since that turns on an energy that this method can't give.", "These numbers aren't settled, and are only for information. The charges that came out stable are +1 and −1. With the Fermi level at the valence-band top, the formation energy came out at 3.26 eV or less at a charge of 0 and 12.32 eV at −1. A bound isn't a run's energy, but that of the next charge with a weakly bound carrier added. Counted from the valence-band top, the runs put the level (+1/−1) at 9.17 eV.", "With the Fermi level less than 6.03 eV above the valence-band top its energy is below zero, so it would form until it had pushed the Fermi level back.", "HSE06 often makes so wide a gap too narrow, by a few tenths of an eV or, in the widest, by over 2 eV, so levels may lie further from one edge or both than is given, and one just inside the true gap may be missed. The edges' error also passes into the formation energies of charged states, and of those with a shallow or localised carrier.", "The chemical potentials rest on energies at 0 K in r²SCAN, by our DFT code, of the elements, the host and any competing phases, each relaxed within its symmetry and searched for lower magnetic states in small cells. Those phases were picked from lists of known and predicted crystals by earlier calculations and learned potentials' estimates, so one may have been missed. Unmeasured cells that seem to be only the host with a little of the guest weren't counted."], "on HSE06": ["Our DFT code then relaxed the perfect cell and three of the defect's structures in HSE06, on the same lattice. The perfect cell's atoms hardly moved. The valence-band top is the perfect cell's highest level, moved by HSE06's step from its k-point to the true top, and the gap of 9.4 eV is HSE06's by our DFT code.", "The study in r²SCAN has these doubts. A charge more negative than 0 would be unusual for this defect, and isn't counted. Whether a charge more negative than 0 is stable isn't known, since that turns on an energy that this method can't give. The hybrid started only from its structures, so a level beside a charge of −1 isn't settled here either.", "At each structure's end our DFT code searched for a lower electronic state, with the net spin free. The atoms were held in that search, so it can miss a state that is lower only once they have moved. For the states that count it found none more than 0.03 eV lower.", "With r²SCAN, VASP also relaxed the states that are stable or nearly so in a larger supercell, of 117 atoms whose images lie 12.8 Å apart, and corrected them likewise. That changed their energies by −0.05 eV at +1 and +0.06 eV at −1. HSE06 wasn't run in that cell, and its energies at those charges are given the same changes. Any other charge takes the change of the nearest one that was repeated, or of that one's earlier structure where the larger cell chose another.", "As the Fermi level rises through the gap, the defect's charge seems to go from +1 to −1. (+1/−1) isn't settled: at a charge of 0, the search for a trapped electron found, as its lowest, one that has at most a quarter of its orbital on any one atom, and whose depth this method can't give. Such a carrier can still be a small polaron that one atom shares with its neighbours. By r²SCAN or r²SCAN+rVV10, with the self-interaction taken out, most that we examined had over two thirds of their orbital on seven atoms. Whatever that state's energy, the charges +1 and −1 cross 9.20 eV above the valence-band top and 0.24 eV below the conduction-band bottom, so the donor level is at least that deep. The charge of −1 may not be stable at all, since the state at a charge of 0 may lie lower.", "Counting from the valence-band top, the study from r²SCAN's energies, in the same gap, has (+1/−1) unsettled at 9.17 eV. Not all of that study's levels are settled.", "At a charge of +1, it has 8 F at 2.19 to 2.29 Å.", "The defect's own relaxation in HSE06 gained 0.02 eV at +1 and 0.03 eV at −1.", "These further numbers aren't settled. A state at a charge of 0 isn't counted, since a carrier is held only weakly or loosely, and a distortion that wasn't calculated might trap it. If it is counted, then by HSE06's own states, at +1, 0 and −1, the metastable (+1/0) lies 0.24 eV below the conduction-band bottom, and the uncounted state at a charge of 0 misses being stable by 0.01 eV.", "HSE06 often makes so wide a gap too narrow, by a few tenths of an eV or, in the widest, by over 2 eV, so levels may lie further from one edge or both than is given, and one just inside the true gap may be missed."], "on DD-RSH-CAM": ["Our DFT code then relaxed the perfect cell and three of the defect's structures in DD-RSH-CAM, on the same lattice. The perfect cell's atoms hardly moved. The valence-band top is the perfect cell's highest level, moved by DD-RSH-CAM's step from its k-point to the true top, and the gap of 13.3 eV is DD-RSH-CAM's by our DFT code. DD-RSH-CAM's share of exact exchange falls from 100% at short range to 46% at long range, which is the inverse of the crystal's electronic permittivity, and is half way between at 0.3 Å.", "The study in r²SCAN has these doubts. A charge more negative than 0 would be unusual for this defect, and isn't counted. Whether a charge more negative than 0 is stable isn't known, since that turns on an energy that this method can't give. The hybrid started only from its structures, so a level beside a charge of −1 isn't settled here either.", "At each structure's end our DFT code searched for a lower electronic state, with the net spin free. The atoms were held in that search, so it can miss a state that is lower only once they have moved. For the states that count it found none more than 0.03 eV lower.", "With r²SCAN, VASP also relaxed the states that are stable or nearly so in a larger supercell, of 117 atoms whose images lie 12.8 Å apart, and corrected them likewise. That changed their energies by −0.05 eV at +1 and +0.06 eV at −1. DD-RSH-CAM wasn't run in that cell, and its energies at those charges are given the same changes. Any other charge takes the change of the nearest one that was repeated, or of that one's earlier structure where the larger cell chose another.", "As the Fermi level rises through the gap, the defect's charge seems to go from +1 to −1. (+1/−1) isn't settled: at a charge of 0, the search for a trapped electron found, as its lowest, one that has at most a quarter of its orbital on any one atom, and whose depth this method can't give. Such a carrier can still be a small polaron that one atom shares with its neighbours. By r²SCAN or r²SCAN+rVV10, with the self-interaction taken out, most that we examined had over two thirds of their orbital on seven atoms. Whatever that state's energy, the charges +1 and −1 cross 11.99 eV above the valence-band top and 1.35 eV below the conduction-band bottom, so the donor level is at least that deep. The charge of −1 may not be stable at all, since the state at a charge of 0 may lie lower.", "Counting from the valence-band top, the study from r²SCAN's energies, in HSE06's gap of 9.4 eV, has (+1/−1) unsettled at 9.17 eV. Not all of that study's levels are settled.", "At a charge of +1, it has 8 F at 2.17 to 2.28 Å.", "The defect's own relaxation in DD-RSH-CAM gained 0.03 eV at +1 and 0.07 eV at −1.", "These further numbers aren't settled. A state at a charge of 0 isn't counted, since a carrier is held only weakly or loosely, and a distortion that wasn't calculated might trap it. If it is counted, then by DD-RSH-CAM's own states, at +1, 0 and −1, the metastable (+1/0) lies 1.15 eV below the conduction-band bottom, and the uncounted state at a charge of 0 misses being stable by 0.20 eV.", "In our tests on seven alkali halides, DD-RSH-CAM's gap was within 0.45 eV of the measured one in five, and 0.8 and 1.3 eV too wide in the two fluorides. So this gap may be too wide, and levels may lie nearer one edge or both than is given."]}, "run_times": ["HSE06 single point, with a search for lower states, in our DFT code (60 atoms): 194 s on 8 vCPUs (AMD EPYC).", "HSE06 relaxation, with a search for lower states, in our DFT code, 4 runs (60 to 61 atoms): 82 to 679 s each on 8 vCPUs (AMD EPYC).", "HSE06 band edges of the host in our DFT code (3 atoms): 7 s on 16 vCPUs (AMD EPYC).", "DD-RSH-CAM single point, with a search for lower states, in our DFT code (60 atoms): 270 s on 8 vCPUs (AMD EPYC).", "DD-RSH-CAM relaxation, with a search for lower states, in our DFT code, 4 runs (60 to 61 atoms): 139 to 1,169 s each on 8 vCPUs (AMD EPYC, Intel Xeon).", "DD-RSH-CAM band edges of the host in our DFT code (3 atoms): 8 s on 16 vCPUs (AMD EPYC).", "HSE06 single point of a reference in our DFT code (1 atoms): 10 s on 8 vCPUs (AMD EPYC).", "r²SCAN single point, with a search for lower states, in our DFT code, 3 runs (60 to 61 atoms): 30 to 160 s each on 8 vCPUs (AMD EPYC, Intel Xeon).", "r²SCAN single point of a reference in our DFT code (1 atoms): 5 s on 8 vCPUs (Intel Xeon)."]}